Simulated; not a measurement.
{"formula": "Ti4PtZn3", "space_group": "Pmma", "property": "relaxed structure and formation energy", "method": {"name": "r²SCAN", "program": "dft", "known_error": "On alloys and other crystals with few anions or none in our tests, it missed measured formation enthalpies by 0.05 eV per atom and volumes by 1.5% on average. Its competing phases and elements may have used any of our builds. Put on one zero, their energies agreed within 0.13 meV per atom in nine of ten, but about one magnetic run in fifty ended in another state."}, "notes": ["A learned potential took the relaxation's first steps, and DFT finished it. No distortion of lower symmetry was looked for, except any that an order of spins or orbitals brings, so the crystal may be unstable against one.", "The values with spin–orbit coupling rest on a further run, with no atom moved and the spins started along c. All the others leave it out.", "The hull is built from a list of measured and predicted phases of these elements, in the same method. Most of those were relaxed by a learned potential and then loosely by DFT, which in a few left the potential's cell as it was.", "In our tests the cohesive energies of 22 transition metals missed by 0.4 eV per atom on average, and a compound carries its elements' errors in proportion.", "The states at the Fermi level are averaged over about 0.1 eV.", "A label such as Ti1 counts that element's sites, in the structure's order.", "The formation energy is relative to ω-Ti (lower in r²SCAN than its usual form), fcc Pt and hcp Zn.", "Our list of phases has no other structure of this formula, so none was compared.", "r²SCAN can give a metal moments that are too large, or that the real one lacks, and can choose the wrong order."], "structure": {"cell": {"a": 9.012, "b": 5.734, "c": 4.763}, "sites": [["Ti", "4g", 0, 0.2506, 0], ["Ti", "4k", 0.25, 0.2515, 0.3514], ["Pt", "2c", 0, 0, 0.5], ["Zn", "2d", 0, 0.5, 0.5], ["Zn", "2e", 0.25, 0, 0.8389], ["Zn", "2f", 0.25, 0.5, 0.8482]], "relaxed_in": "r²SCAN", "before_relaxation": {"source": "a calculated one from the Alexandria database", "space_group": "Pmma", "cell": {"a": 9.075, "b": 5.749, "c": 4.784}, "sites": [["Ti", "4g", 0, 0.2507, 0], ["Ti", "4k", 0.25, 0.2503, 0.3536], ["Pt", "2c", 0, 0, 0.5], ["Zn", "2d", 0, 0.5, 0.5], ["Zn", "2e", 0.25, 0, 0.8433], ["Zn", "2f", 0.25, 0.5, 0.8515]]}}, "values": {"formation_energy_eV_per_atom": -0.434, "energy_above_hull_meV_per_atom": 55, "cohesive_energy_eV_per_atom": 4.04, "band_gap_eV": 0.0, "states_at_fermi_level_per_eV_per_atom": 0.61, "unenhanced_sommerfeld_coefficient_mJ_per_K2_per_mol_of_atoms": 1.43, "density_g_per_cm3": 7.86, "volume_Å3_per_atom": 15.38, "magnetic_order": "antiferromagnetic", "kind_of_order_is_decided_in_this_method": true, "net_moment_μB_per_formula_unit": 0.0, "formation_energy_with_spin_orbit_eV_per_atom": -0.435, "band_gap_with_spin_orbit_eV": 0.0, "states_at_fermi_level_with_spin_orbit_per_eV_per_atom": 0.61, "dimensions_of_bonding": 3, "is_polar": false, "nearest_neighbours_Å": {"Ti–Zn": 2.73, "Ti–Pt": 2.77}, "neighbours": {"Ti1": "6 Zn (2 at 2.76 and 4 at 2.78 Å), 2 Pt at 2.78 Å and 4 Ti (2 at 2.81, 1 at 2.86 and 1 at 2.87 Å) [cuboctahedron]", "Ti2": "6 Zn at 2.73 to 2.83 Å, 2 Pt at 2.77 Å and 4 Ti (2 at 2.81, 1 at 2.85 and 1 at 2.88 Å) [anticuboctahedron]", "Pt": "8 Ti (4 at 2.77 and 4 at 2.78 Å) and 4 Zn (2 at 2.77 and 2 at 2.87 Å) [cuboctahedron]", "Zn1": "8 Ti (4 at 2.76 and 4 at 2.78 Å), 2 Zn at 2.80 Å and 2 Pt at 2.87 Å [cuboctahedron]", "Zn2": "8 Ti (2 at 2.73, 4 at 2.78 and 2 at 2.83 Å), 2 Pt at 2.77 Å and 2 Zn at 2.87 Å [anticuboctahedron]", "Zn3": "8 Ti (6 at 2.76 and 2 at 2.79 Å) and 4 Zn (2 at 2.80 and 2 at 2.87 Å) [anticuboctahedron]"}, "lowest_mixture_of_other_formulas": [{"formula": "TiZn2", "space_group": "P6_3/mmc", "share_of_atoms": 0.525, "formation_energy_eV_per_atom": -0.29, "structure_is_from": "the Materials Project"}, {"formula": "Ti3Pt", "space_group": "Pm-3n", "share_of_atoms": 0.4, "formation_energy_eV_per_atom": -0.694, "structure_is_from": "the Materials Project"}, {"formula": "TiPtZn", "space_group": "Cmcm", "share_of_atoms": 0.075, "formation_energy_eV_per_atom": -0.786, "structure_is_by_analogy": true}], "energy_above_that_mixture_meV_per_atom": 55}, "run_times": {"relaxation_and_ground_state": ["The learned potential PET-MAD, first guess at the structure, which DFT may not use (16 atoms): 17 s on 4 vCPUs (Intel Xeon).", "r²SCAN single point, 2 runs (16 atoms): 27 s (36 k-points, spin-polarised) and 29 s (180 k-points, light settings) on 4 vCPUs (Intel Xeon).", "r²SCAN single point, 51 runs (spin-polarised): from 9 s (16 atoms, 192 k-points, light settings) to 95 s (32 atoms, 90 k-points, light settings) on 16 vCPUs, summing to 28 min.", "r²SCAN relaxation, 3 runs (spin-polarised): from 29 s (16 atoms, 150 k-points, 5 steps) to 83 s (32 atoms, 96 k-points, 6 steps) on 16 vCPUs, summing to 3.2 min.", "r²SCAN single point, 9 runs (spin-polarised, light settings): from 33 s to 2.8 min (both of those: 16 atoms, 180 k-points) on 16 vCPUs, summing to 15 min.", "r²SCAN single point with band energies (32 atoms, 192 k-points, bands at 111 k-points, spin-polarised): 81 s on 16 vCPUs (AMD EPYC).", "r²SCAN single point with density of states (32 atoms, 54 k-points, 432-point k-mesh for the density of states, spin-polarised): 41 s on 16 vCPUs (AMD EPYC).", "r²SCAN+SOC single point with density of states (32 atoms, 54 k-points, 432-point k-mesh for the density of states): 2.8 min on 16 vCPUs (AMD EPYC).", "Together these used 14 vCPU-hours."]}}